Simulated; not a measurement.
{"formula": "CaNb2N4", "space_group": "Cmcm", "property": "spin–orbit splittings at the band edges", "method": {"name": "r²SCAN with spin–orbit coupling", "program": "dft", "known_error": "In our tests on 11 semiconductors with no atom heavier than tellurium, r²SCAN's split-off energies were typically 5% under the measured ones (in Carrier and Wei, arXiv:cond-mat/0403409), while its gaps are usually too narrow, and its spin splittings have had only one test against measurement (Sakano et al., arXiv:1205.3005)."}, "notes": ["The bands, and so the gap, were made self-consistent with spin–orbit coupling, with no atom moved.", "The crystal has an inversion, which with time reversal keeps every level twofold, so no band's spins are split.", "Coordinates of k are in the reciprocal axes of the conventional cell."], "values": {"r²SCAN_gap_without_the_coupling_eV": 0.53, "r²SCAN_gap_with_the_coupling_eV": 0.53, "valence_top_at": "Γ", "conduction_bottom_at": "zone-boundary point k = (0, 1, 0)", "valence_spin_splitting_meV": 0, "valence_spin_splitting_coefficient_α_eV_Å": 0, "conduction_spin_splitting_meV": 0, "conduction_spin_splitting_coefficient_α_eV_Å": 0}, "structure": {"cell": {"a": 3.093, "b": 10.309, "c": 10.482}, "sites": [["Ca", "4c", 0, 0.1109, 0.25], ["Nb", "8f", 0, 0.3662, 0.0769], ["N", "4a", 0, 0, 0], ["N", "4c", 0, 0.4392, 0.25], ["N", "8f", 0, 0.257, 0.61]], "relaxed_in": "r²SCAN", "starting_structure": "a guess, made by putting other elements into another crystal's structure, and relaxing or resizing it with learned potentials"}, "ground_state": {"method": "r²SCAN", "program": "dft", "energy_above_hull_meV_per_atom": 0, "magnetic_order": "none"}, "notes_on_the_results": {"notes": ["Without the coupling, neither edge is a threefold level that lies clear of the other bands, so no split-off energy is given.", "The remaining notes are on the crystal's structure and ground state.", "At its size, the gap in r²SCAN is typically 20 to 40% too narrow, by our tests, and can be under half the real one."]}, "run_times": {"this_property": ["r²SCAN+SOC single point with band energies (14 atoms, 96 k-points, with a search for the band edges over many further k-points): 16 s on 16 vCPUs (AMD EPYC)."]}}